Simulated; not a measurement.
{"formula": "Ca2Al2O5", "space_group": "Ima2", "property": "point defect", "of": {"defect": "F on O's site", "site": ["O", "8c", 0.0104, 0.7477, 0.2447]}, "method": {"name": "r²SCAN supercell at one k-point, searched from several starting structures in PBEsol, corrected for its size, and set against HSE06's band edges, with the energies of the states that are stable or nearly so from a larger supercell of 216 atoms", "program": "VASP 6.6.1, with our DFT code for the band edges and the permittivity, and pydefect 0.10.1 for the correction", "known_error": "Twenty donors' levels were 0.15 eV from measured ones on average, but the seven deeper than 0.1 eV were 0.4 off and the worst 1.4; formation energies were 0.5 eV off for Schottky and Frenkel pairs, nearly all in halides, and a like calculation of neutral oxygen vacancies was 0.8 eV off; those tests had no larger supercell."}, "notes": ["Only the nearest neighbours are listed, so longer bonds may be left out. An element's sites are numbered in the order in which the structure lists them. HSE06 often makes so wide a gap too narrow, by a few tenths of an eV or, in the widest, by over 2 eV, so levels may lie further from one edge or both than is given, and one just inside the true gap may be missed. The edges' error also passes into the formation energies of charged states, and of those with a shallow or localised carrier.", "The remaining notes are on the crystal's structure and ground state.", "The measured crystal that matches it was made under high pressure, and may be only metastable at normal pressure.", "The gap in r²SCAN is typically 20 to 30% too narrow, by our tests."], "caution": "Some of these results are doubtful; see the notes after them.", "values": {"host_band_gap_eV": 5.3, "stable_charges": null, "transition_levels": [{"charges": "+1/0", "above_valence_band_eV": null, "below_conduction_band_eV": null}], "formation_energy_with_fermi_level_at_valence_band_top_eV": {"+1": -2.78, "0": null}, "formation_energy_with_fermi_level_in_mid_gap_eV": -0.13, "growth_for_these_energies": {"favours_the_defect": "most", "chemical_potentials_from_elements_at_0_K_eV": {"F": -6.04, "O": -5.56}, "in_equilibrium_with": ["solid CaO from the Materials Project", "solid CaAl₂ from the Materials Project", "solid Ca₆Al₇O₁₆F from the Materials Project"]}}, "structure": {"cell": {"a": 14.374, "b": 5.404, "c": 5.228}, "sites": [["Ca", "8c", 0.1074, 0.0245, 0], ["Al", "4a", 0, 0, 0.4936], ["Al", "4b", 0.25, 0.5744, 0.0427], ["O", "4b", 0.25, 0.6365, 0.3791], ["O", "8c", 0.0104, 0.7477, 0.2447], ["O", "8c", 0.1412, 0.0562, 0.4792]], "relaxed_in": "r²SCAN", "starting_structure": "a measured one from the Crystallography Open Database"}, "ground_state": {"method": "r²SCAN", "program": "our DFT code", "energy_above_hull_meV_per_atom": 0, "magnetic_order": "none"}, "notes_on_the_results": {"notes": ["Charges from +1 to −1 were calculated, in a supercell of 90 atoms whose images lie 11.0 Å apart. There, at one mean-value k-point, away from Γ, VASP relaxed 39 defect structures with PBEsol, and then, with r²SCAN, the best at each charge that the defect held. A relaxation stops, often at its first step in the second functional, once it is predicted to gain under 4 meV more in the first or 8 meV in the second, and that gain is counted. One that runs out of steps may have up to 50 meV left. The size correction (after Kumagai and Oba) uses a static permittivity of 9.8 to 14.3 by axis. Each of three sites of O had its own search through the charges. The numbers here are for the site O2, on which the defect costs least in PBEsol at a charge of +1.", "Aligned by the mean electrostatic potential, HSE06's valence-band top lies 0.80 eV below r²SCAN's, and its conduction-band bottom 0.18 eV above r²SCAN's, whose gap is 4.33 eV with the supercell's settings. Unless it is said below, a deep level stays put while those edges move, so its depth changes by that edge's shift.", "With r²SCAN, VASP also relaxed the states that are stable or nearly so in a larger supercell, of 216 atoms whose images lie 14.4 Å apart, and corrected them likewise. That changed their energies by 0.00 eV at +1 and +0.14 eV at −1. The results include those changes, while the structures and any other state's energy are the first cell's. Counting from the valence-band top, the first cell alone gave (+1/−1) unsettled at 4.80 eV.", "The level (+1/0) isn't settled: at a charge of 0, the search for a trapped electron found only one that has at most a quarter of its orbital on any one atom, and whose depth this method can't give. Such a carrier can still be a small polaron that one atom shares with its neighbours. By r²SCAN or r²SCAN+rVV10, with the self-interaction taken out, most that we examined had over two thirds of their orbital on seven atoms.", "At a charge of +1, it has 2 Al at 1.98 to 2.02 Å and 4 Ca at 2.48 to 2.58 Å, where O had 2 Al at 1.89 Å and 4 Ca at 2.41 to 2.47 Å. At a charge of −1, it has 2 Al at 2.01 to 2.04 Å and 4 Ca at 2.43 to 2.65 Å, where O had 2 Al at 1.89 Å and 4 Ca at 2.41 to 2.47 Å.", "The levels on the other sites are only for information, and are from r²SCAN's energies in the first supercell, counted from HSE06's valence-band top. On O3 it costs 0.11 eV more in mid-gap, and has (+1/−1) unsettled at 4.38 eV. On O1 it costs 1.27 eV more in mid-gap, and has (+1/−1) unsettled at 3.70 eV. So a lower state on another site may have been missed.", "These further numbers aren't settled. A state at a charge of 0 isn't counted, since a carrier might trap itself more deeply. If it is counted, then by r²SCAN's own states, at +1, 0 and −1, (+1/0) lies 0.44 eV below the conduction-band bottom, and (0/−1) lies 0.41 eV below the conduction-band bottom. At a charge of 0 the search for a trapped electron found one that is bound by 0.93 eV, but only 18% of it lies on its leading atom. The distortion that traps the electron costs 1.79 eV, so that its light would peak at 2.58 eV.", "At a charge of −1, but for the move of the conduction-band bottom to HSE06's, electrons are bound hardly more deeply than in the perfect crystal, if at all, and may lie on the host. So that charge isn't counted. Whether a charge more negative than 0 is stable isn't known, since that turns on an energy that this method can't give.", "These numbers aren't settled, and are only for information. The charges that came out stable are +1 and −1. With the Fermi level at the valence-band top, the formation energy came out at 2.47 eV or less at a charge of 0 and 6.97 eV at −1. A bound isn't a run's energy, but that of the next charge with a weakly bound carrier added. Counted from the valence-band top, the runs put the level (+1/−1) at 4.87 eV.", "F₂ and O₂ are taken as no richer than at 1000 K and 1 bar, and all else is at 0 K. With the Fermi level less than 2.78 eV above the valence-band top its energy is below zero, so it would form until it had pushed the Fermi level back."]}, "run_times": {"this_property": ["Our DFT code, r²SCAN single point (18 atoms, 72 k-points): 12 s on 4 vCPUs (AMD EPYC).", "Our DFT code, HSE06 single point with band energies (18 atoms, 32 k-points, bands at 2 k-points): 44 s on 16 vCPUs (AMD EPYC).", "Our DFT code, r²SCAN single point with band energies (18 atoms, 128 k-points, bands at 4 k-points): 16 s on 4 vCPUs (AMD EPYC).", "Our DFT code, r²SCAN DFPT Γ-point phonons, permittivity and Born charges with their ground state (18 atoms, 72 k-points, further k-points of its own for the field's response): 36 s on 16 vCPUs (AMD EPYC).", "pydefect, finite-size charge corrections, 51 runs: 2 to 5 s each on 4 vCPUs (AMD EPYC), summing to 2.2 min.", "Its runs, timed or not, include those on the perfect crystal, and any on an element, but not those behind its hull of competing phases."]}}